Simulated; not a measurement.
{"formula": "Ti4P3", "space_group": "I-43d", "property": "surface energy and work function", "of": {"face": "(1 0 0)", "terminations": ["P, with 2 Ti at 0.42 Å beneath it as cut", "2 Ti, with 2 P at 0.51 Å beneath it as cut"]}, "method": {"name": "r²SCAN on a slab", "program": "dft", "known_error": "In our r²SCAN tests, work functions were 0.2 eV too low on average and up to 0.7 (37 faces of 16 crystals), and five elements' mean surface energies within 21% of measurement; compounds' are untested."}, "notes": ["The surface stress is rough: in our test on one face of a metal, it went from 0.8 to 1.9 N/m with the mesh and the thickness.", "The cut breaks 29.1 Ti–P (2.45 to 2.69 Å) and 14.6 Ti–Ti (2.87 to 3.21 Å) bonds per nm², for the two new faces together.", "The slab's two sides differ, so its energy and stress are their means, and any pair of numbers is in the order of the terminations.", "The slab is bare and stoichiometric. A learned potential (PET-OMat) chose its cut and starting positions, from which r²SCAN relaxed it, with its middle held. A reconstruction may have been missed, and no other thickness was tried."], "values": {"mean_surface_energy_J_per_m2": 1.62, "work_function_eV": [4.4, 3.6], "mean_tensile_surface_stress_averaged_over_directions_N_per_m": 1.4, "outer_atoms_move_out_from_slab_middle_A": [{"P": -0.07}, {"Ti": -0.23}]}, "structure": {"cell": {"a": 7.412}, "sites": [["Ti", "16c", 0.0686, 0.0686, 0.0686], ["P", "12a", 0.375, 0, 0.25]], "relaxed_in": "r²SCAN", "starting_structure": "a measured one from the Crystallography Open Database", "slab": {"atoms": 42, "thickness_A": 11.1, "surface_cell": {"a": 7.41, "b": 7.41, "gamma": 90.0}}}, "ground_state": {"method": "r²SCAN", "program": "dft", "energy_above_hull_meV_per_atom": 39, "magnetic_order": "none"}, "notes_on_the_results": {"notes": ["Another cut of this face gives 1.55 J/m², as the mean of its two sides.", "Another cut of this face gives 1.57 J/m²."]}, "run_times": {"this_property": ["The learned potential PET-OMat, first guess at the structure, which DFT may not use (14 atoms): 7 s on 4 vCPUs (Intel Xeon).", "The learned potential PET-OMat, screening and relaxations of candidate slabs, 3 runs (at most 112 atoms): from 46 s (1 face) to 1.8 min (8 faces) on 16 vCPUs, summing to 3.7 min.", "r²SCAN relaxation in a fixed cell, 8 runs (cell with vacuum): from 53 s (42 atoms, 25 k-points, 5 steps) to 4.3 min (84 atoms, 15 k-points, 5 steps) on 16 vCPUs (AMD EPYC), summing to 17 min.", "r²SCAN single point, 10 runs: from 72 s (42 atoms, 64 k-points, cell with vacuum) to 3.5 min (70 atoms, 40 k-points, cell with vacuum) on 16 vCPUs (AMD EPYC), summing to 23 min.", "r²SCAN single point, 3 runs (14 atoms): from 2.7 min (1,053 k-points) to 5.5 min (1,120 k-points) on 4 vCPUs (AMD EPYC), summing to 11 min.", "Together these used 12 vCPU-hours.", "These runs were for 8 cuts of its faces together."]}}